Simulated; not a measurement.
{"property": "capture of carriers at a defect's level", "host": "β-Si₃N₄", "formula": "Si3N4", "space_group": "P6_3/m", "defect": "Mg on a site of Si next to an interstitial H", "symbol": "Mg_Si–H_i", "level": "(0/-1)", "method": "Every value is calculated by DFT, and not measured, in our plane-wave PAW DFT code. Each is under its method's name: the screened hybrid HSE06; DD-r²SCAN, which is r²SCAN with a share of 1/ε∞ = 0.248 of unscreened exact exchange; the middle-range hybrid HISS; or plain r²SCAN, whose gap is too narrow. The cell has 168 sites, on r²SCAN's lattice, with one mean-value k-point and smooth cutoffs centred on 480 eV (HSE06 and HISS) and 510 eV (DD-r²SCAN and r²SCAN). Each charge's start came from a search of many sites, shapes and spins in r²SCAN and HSE06, on an earlier build. HSE06 relaxed those starts. To find two states that a downhill path joins, one charge's structure is then given the other charge and relaxed. Each method relaxed both states at those spins, and followed each along the line through the minima, with closed shells kept unpolarised. Lower electronic states were searched for at both minima's structures, and not at the other points. The points take a looser SCF tolerance than the default, which moved a test's energy by under 0.2 meV. Where the carrier leaves its orbital on the defect, the difference of the two curves is extended as a straight line. Levels have Kumagai and Oba's correction (Phys. Rev. B 89, 195205), and count from that method's own band edges. The ions beyond the cell are added, as a second vibration that a point charge displaces, to the relaxation energies, Huang–Rhys factors, light, barriers and cross-sections. Cross-sections follow Alkauskas, Yan and Van de Walle (Phys. Rev. B 90, 075202), on each method's anharmonic curves. All take HSE06's electron–phonon coupling with the bands within 26 meV of the edge, uncorrected for the cell's charge, and a point charge's Sommerfeld factor at HSE06's harmonic mean mass. That analysis is by our own code. There is no spin–orbit coupling, dispersion term, vibrational entropy or narrowing of the gap by vibrations.", "lab_check": {"result": "This kind missed most of the marks that were set before it was compared with measurements. Only its levels passed. The figures are HSE06's, mostly for Si, Ge and GaN, and no gate oxide or silicon nitride was checked.", "levels": "Passed in HSE06 and DD-r²SCAN, and missed in the other two. 55 of 57 were found, and missed by 0.13 eV on average (10% of the gap), and by up to 0.67. DD-r²SCAN's missed by 0.13, HISS's by 0.18 and r²SCAN's by 0.28. Differences within a host missed by 0.14 eV, which is 90% of their mean size, though those over 0.2 eV had the right sign in 93% of pairs. The only three in oxides (Ga₂O₃ and ZnO) were all about 0.4 eV too shallow (34 to 71% of their depth). HSE06's gaps of GaN and AlN are 8% too narrow, and the other hybrids' 5 to 16% too wide. Oxides' gaps may be further off.", "relaxation_energies": "Missed. 20 were too large by 0.17 eV on average (53% of the measured mean), as an offset and not a factor, and the other hybrids' were larger still. In GaN about 0.07 eV of that comes from how the measured ones are defined. Changes within a host were good to 28%, and those over 0.1 eV had the right sign in 96% of pairs. Ten phonon energies were 37% too low, largely as they leave out the ions beyond the cell.", "light": "Missed. All 16 energies were too low, by 0.45 eV on average (17%; DD-r²SCAN's missed by 12% and HISS's by 11%) and by up to 1.3 in ZnO, though changes over 0.2 eV within a host all had the right sign. Ten widths in GaN were within 11% on average, but their order was unreliable.", "cross_sections": "Missed badly. 30 of 44 got a value. The 16 that release under three times their relaxation energy were off by a median factor of 10, and by up to 10⁵. The other 14 were off by a median factor of about 6,000, and by up to 10¹⁰ or more, nearly all too low, as were all 7 at attractive centres.", "barriers": "Missed. The cross-sections' own had a value for only 11, which missed by 0.02 eV on average, or as much as their size. Of the 16 classical barriers on the curves, 8 were under 0.1 eV, and the rest were 0.12 to 2.3 eV. So a high barrier or a small cross-section here doesn't show that the real capture is slow."}, "known_error": "A random sample, of 69 levels of 25 defects, was repeated in HSE06 in a cell about twice as large, at one k-point. In gaps over 2 eV the levels moved by 0.3% of the gap on average, the relaxation energies by 1.5% of their mean and the barriers by 5% of theirs. In narrower gaps those were 1.3%, 7% and 27%, the last mostly in a few cases. Cross-sections typically moved under twofold, but at worst by over 10⁵ (in Ge). By the later, fuller set of those repeats, about one in nine distances between the minima, and one in seven Huang–Rhys factors, moved by 10% or more. Searching 26 crossings in all coordinates changed their barriers by about 20% of their mean, and lowered 5 by over 0.1 eV. In a small cell, VASP's HSE06 repeated 172 sums of the two relaxation energies to 0.3% of their mean in the wider gaps, and to 0.5% in the narrower. In one more it ended in another electronic state, and was 55% higher. A barrier that rests on an extended curve is rough. Searching 61 defects again, with three times the random moves, found a lower state at 7 of their 183 stable charges (4%).", "definitions": "Q is the mass-weighted distance along the straight line from the higher charge's minimum (x = 0) to the lower's (x = 1). A charge's relaxation energy is its energy at the other's structure above its own minimum. Its phonon energy is from the cell's curvature along Q about that minimum, and its Huang–Rhys factor counts the phonons in its relaxation. A barrier on the curves is the least classical energy at which the two states meet, with the carrier at its band's edge. Tunnelling or a crossing off the line can make a real activation energy far lower, and a repulsive centre's field adds to it. Marcus's is (released − λ)²/4λ, for the mean relaxation energy λ, where the two are within twofold. A capture is inverted if it releases more than the final charge's relaxation energy. Light's energies are vertical ones, between the level and that band's edge. They're given where they lie in the gap and both charges keep the carrier on the defect, and don't show that it glows. A width is at half height, for a Gaussian. It takes one vibration along the line for all those in the cell, and so is narrower than they would give wherever soft and stiff ones both take part. A cross-section is for direct capture by many phonons alone, into one final structure, and is the coefficient over √(3kT/m), with the density-of-states mass. It leaves out capture through excited or hydrogen-like states, other vibrations, Auger capture and light, so a real one can be far larger. The carrier is taken to be in its band, though many oxides trap holes by themselves. A host's atom between the sites, with an empty site beside it, has sometimes just swung aside by about 1 Å, with its bonds whole. A small v is a vacancy.", "notes_with_values_in_HSE06_unless_they_name_another_method": ["Some of these results are doubtful; see the notes after them."], "band_gap_eV": {"HSE06": 5.77, "DD-r²SCAN": 6.95, "HISS": 6.62, "r²SCAN": 4.99}, "level_above_valence_band_eV": {"HSE06": 0.49, "DD-r²SCAN": 1.06, "HISS": 0.95, "r²SCAN": 0.23}, "distance_between_the_minima_u½Å": {"HSE06": 1.05, "DD-r²SCAN": 1.11, "HISS": 1.14, "r²SCAN": 0.3}, "longest_move_of_an_atom_Å": {"HSE06": 0.09, "DD-r²SCAN": 0.1, "HISS": 0.11, "r²SCAN": 0.03}, "part_of_each_relaxation_energy_from_ions_beyond_the_cell_eV": 0.21, "states": [{"charge": 0, "net_spin_μB": 1, "structure_in_HSE06": "One Mg lies on a 4-fold site of Si, with 4 N at 1.90 to 2.01 Å and 1 H at 2.18 Å. One H lies between the sites, with 1 N at 1.04 Å. Those two atoms are 2.18 Å apart.", "relaxation_is_a_rough_one_from_an_extended_curve_in": "HSE06, DD-r²SCAN and HISS", "relaxation_energy_eV": {"HSE06": 0.56, "DD-r²SCAN": 0.74, "HISS": 0.89, "r²SCAN": 0.24}, "phonon_energy_meV": {"HSE06": 54, "DD-r²SCAN": 64, "HISS": 67, "r²SCAN": 54}, "Huang_Rhys_factor": {"HSE06": 8.1, "DD-r²SCAN": 9.9, "HISS": 12.0, "r²SCAN": 2.2}}, {"charge": -1, "net_spin_μB": 0, "structure_in_HSE06": "One Mg lies on a 4-fold site of Si, with 4 N at 1.91 to 2.04 Å and 1 H at 2.19 Å. One H lies between the sites, with 1 N at 1.04 Å. Those two atoms are 2.19 Å apart.", "relaxation_energy_eV": {"HSE06": 0.81, "DD-r²SCAN": 0.95, "HISS": 1.02, "r²SCAN": 0.26}, "phonon_energy_meV": {"HSE06": 70, "DD-r²SCAN": 74, "HISS": 75, "r²SCAN": 67}, "Huang_Rhys_factor": {"HSE06": 10.0, "DD-r²SCAN": 12.0, "HISS": 12.0, "r²SCAN": 2.3}}], "electron_capture": {"reaction": "Mg_Si–H_i(0) + e⁻ → Mg_Si–H_i(-1)", "centre": "neutral", "energy_released_eV": {"HSE06": 5.27, "DD-r²SCAN": 5.89, "HISS": 5.68, "r²SCAN": 4.76}, "barrier_rests_on_an_extended_curve_in": "r²SCAN", "barrier_on_the_curves_eV": {"HSE06": "over 2.5", "DD-r²SCAN": "over 2.5", "HISS": "over 2.5", "r²SCAN": "over 2.5"}, "Marcus's_barrier_eV": {"HSE06": "over 2.5", "DD-r²SCAN": "over 2.5", "HISS": "over 2.5", "r²SCAN": "over 2.5"}, "emitted_light_eV": {"HSE06": 4.47, "DD-r²SCAN": 4.94, "HISS": 4.66, "r²SCAN": 4.51}, "its_width_at_0_K_eV": {"HSE06": 0.64, "DD-r²SCAN": 0.67, "HISS": 0.69, "r²SCAN": 0.42}, "doubts_on_the_cross_section": "In HSE06 the capture releases over three times its relaxation energy, where one vibration gives far too little, and other routes usually take over.", "direct_multiphonon_cross_section_at_300_K_cm²": {"HSE06": "under 1e-24", "DD-r²SCAN": "under 1e-24", "HISS": "under 1e-24", "r²SCAN": "under 1e-24"}, "in_HSE06": {"coupling_eV_per_u½Å": 0.0041, "coupling_taken_at": "Mg_Si–H_i(0)", "Sommerfeld_factor_at_300_K": 1.0}}, "hole_capture": {"reaction": "Mg_Si–H_i(-1) + h⁺ → Mg_Si–H_i(0)", "centre": "attractive", "energy_released_eV": {"HSE06": 0.49, "DD-r²SCAN": 1.06, "HISS": 0.95, "r²SCAN": 0.23}, "barrier_rests_on_an_extended_curve_in": "HSE06, DD-r²SCAN and HISS", "barrier_on_the_curves_eV": {"HSE06": 0.0, "DD-r²SCAN": 0.04, "HISS": 0.0, "r²SCAN": 0.0}, "Marcus's_barrier_eV": {"HSE06": 0.01, "DD-r²SCAN": 0.01, "HISS": 0.0, "r²SCAN": 0.0}, "absorbed_light_that_frees_the_carrier_eV": {"HSE06": 1.3, "DD-r²SCAN": 2.01, "HISS": 1.96, "r²SCAN": 0.48}, "doubts_on_the_cross_section": "A value over 4.2e-14 cm² passes what s-wave scattering allows at 300 K, so it only shows that the capture is very fast.", "direct_multiphonon_cross_section_at_300_K_cm²": {"HSE06": 3.2e-12, "DD-r²SCAN": 1.8e-12, "HISS": 3.2e-12, "r²SCAN": 5e-13}, "its_range_among_the_hybrids_in_decades": 0.2, "in_HSE06": {"coupling_eV_per_u½Å": 0.24, "coupling_taken_at": "Mg_Si–H_i(0)", "Sommerfeld_factor_at_300_K": 21.0, "coefficient_at_300_K_cm³_per_s": 3.7e-05, "cross_section_cm²": {"150 K": 6.6e-12, "450 K": 2e-12}, "its_activation_energy_near_300_K_eV": -0.03}}, "agreement_between_methods": {"the_level_lies": {"in the gap's lower half": "HSE06, DD-r²SCAN, HISS and r²SCAN"}, "the_lower_barrier_on_the_curves_is": {"the hole's": "HSE06, DD-r²SCAN, HISS and r²SCAN"}, "the_electron's_capture_is": {"inverted": "HSE06, DD-r²SCAN, HISS and r²SCAN"}, "the_hole's_capture_is": {"not inverted": "HSE06 and r²SCAN", "inverted": "DD-r²SCAN and HISS"}, "range_of_λ_among_the_hybrids_as_percent_of_its_mean": 33}, "atoms_in_HSE06": {"orbital_that_takes_the_carrier": "By Löwdin's projections at x = 0.5 and one k-point, which can make like atoms differ, it has 46% on N5 (mostly p) and 6% on N3 (mostly p), and 13% on the half of the atoms that is furthest from the defect.", "bonds_and_near_distances_that_change_most_Å_from_0_to_-1": ["N5–Mg1 2.015 → 1.924", "Si4–N5 1.733 → 1.657", "Si3–N5 1.734 → 1.658", "N1–Mg1 1.994 → 2.039", "Si4–N6 1.732 → 1.761", "N7–Si3 1.730 → 1.759"], "columns": "atom | place at x = 0, in Å from the defect's middle | move to x = 1, in Å | moments at x = 0 and 1, in μB | Bader charges likewise", "nearest_atoms": ["Mg1 | -0.68 0.59 0.61 | -0.09 0.00 -0.01 | 0.02 0.00 | 1.70 1.70", "H1 | 0.68 -0.59 -0.61 | -0.04 0.03 0.02 | 0.00 0.00 | 0.43 0.43", "N1 | 0.82 -0.70 0.42 | -0.02 0.02 0.01 | 0.00 0.00 | -2.11 -2.10", "N2 | 0.66 -0.56 -2.33 | 0.00 -0.01 -0.01 | 0.00 0.00 | -2.36 -2.36", "N3 | -0.76 1.56 2.24 | 0.07 0.01 0.01 | 0.02 0.00 | -2.37 -2.39", "N4 | -0.75 1.53 -1.08 | 0.06 0.01 -0.01 | 0.02 0.00 | -2.36 -2.38", "N5 | -2.25 -0.66 0.56 | 0.02 0.01 0.00 | 0.62 0.00 | -1.81 -2.38", "Si1 | 0.50 -2.40 0.57 | -0.02 0.02 0.00 | 0.00 0.00 | 3.19 3.19", "Si2 | 2.35 0.13 0.56 | -0.02 0.00 0.00 | 0.00 0.00 | 3.19 3.19", "Si3 | -2.98 -1.08 2.08 | 0.03 0.02 -0.08 | 0.04 0.00 | 3.19 3.19", "Si4 | -2.98 -1.08 -0.95 | 0.03 0.02 0.08 | 0.04 0.00 | 3.19 3.19", "N6 | -2.13 -0.56 -2.37 | 0.00 0.01 0.02 | 0.00 0.00 | -2.39 -2.39", "N7 | -2.13 -0.56 3.49 | 0.00 0.01 -0.02 | 0.00 0.00 | -2.39 -2.39"]}, "curves_in_HSE06": {"columns": "x | Q in u½Å | the cell's energy in eV above its own minimum, of Mg_Si–H_i(0) | of Mg_Si–H_i(-1). Brackets mark a point that the curve leaves out, as one charge's electrons are changing their state there or before it, and a dash one that wasn't obtained.", "points": ["-2.43 | -2.55 | 2.589 | 6.104", "-1.77 | -1.86 | 1.394 | 4.155", "-1.17 | -1.23 | 0.604 | 2.634", "-0.64 | -0.67 | 0.177 | 1.554", "0.00 | 0.00 | 0.000 | 0.601", "0.25 | 0.26 | 0.023 | 0.343", "0.50 | 0.53 | 0.078 | 0.155", "0.75 | 0.79 | (0.139) | 0.039", "1.00 | 1.05 | (0.197) | 0.000", "1.47 | 1.55 | (0.405) | 0.148", "1.95 | 2.05 | (0.881) | 0.612", "2.42 | 2.54 | (1.680) | 1.412", "2.90 | 3.05 | (2.874) | 2.614"]}, "host_crystal": {"primitive_cell_Å": ["0.0000 0.0000 -2.9061", "3.8027 -6.5865 0.0000", "-7.6055 0.0000 0.0000"], "supercell_matrix": [[0, 2, 1], [0, 1, -1], [-4, -1, 0]], "nearest_image_Å": 13.2, "means_over_directions_in_r²SCAN": {"optical_permittivity": 4.02, "static_permittivity": 7.75, "mean_longitudinal_optical_phonon_meV": 130}, "masses_of_one_band_and_valley_in_HSE06": {"electron": {"density_of_states": 0.71, "harmonic_mean": 0.47}, "hole": {"density_of_states": 1.0, "harmonic_mean": 0.96}}}, "notes_on_the_results": {"notes_with_values_in_HSE06_unless_they_name_another_method": ["This Mg_Si–H_i(0) lies 0.21 eV above the lowest that was found at that charge, and so is metastable. The level between the two charges' lowest states is at 0.70 eV from the valence band's edge.", "In r²SCAN the carrier's orbital reaches across much of the cell, so its values may depend on the cell's size."]}, "run_times": ["HSE06 relaxation and search for lower electronic states in our DFT code, 4 runs (169 atoms): 17 to 23 s each on one H100.", "HSE06 in our DFT code: both charges' relaxations, the points of both curves, and the searches for lower electronic states (169 atoms): 140 s on one H100.", "HSE06 relaxation of the perfect supercell, and band edges in the primitive cell, in our DFT code (168 atoms): 27 s on one H200.", "HSE06 electron–phonon couplings with the band edges in our DFT code (169 atoms): 79 s on one H100.", "DD-r²SCAN in our DFT code: both charges' relaxations, the points of both curves, and the searches for lower electronic states (169 atoms): 240 s on one H100.", "DD-r²SCAN relaxation of the perfect supercell, and band edges in the primitive cell, in our DFT code (168 atoms): 17 s on one H200.", "HISS in our DFT code: both charges' relaxations, the points of both curves, and the searches for lower electronic states (169 atoms): 207 s on one H100.", "HISS relaxation of the perfect supercell, and band edges in the primitive cell, in our DFT code (168 atoms): 37 s on one H200.", "r²SCAN in our DFT code: both charges' relaxations, the points of both curves, and the searches for lower electronic states (169 atoms): 491 s on 32 vCPUs (AMD EPYC 9755).", "r²SCAN relaxation of the perfect supercell, and band edges in the primitive cell, in our DFT code (168 atoms): 12 s on 32 vCPUs (AMD EPYC)."]}